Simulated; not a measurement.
{"material": "Hf0.5Zr0.5O2 with Al on 12.5% of the cation sites, Ge on 6.25% of the cation sites and compensating vacancies on 3.12% of the O sites, stress-free", "series": ["Hf0.5Zr0.5O2 with 4 Al on cation sites, 2 X on cation sites and 2 anion vacancies, in a cell of 32 formula units, stress-free: the element X changes", "Hf0.5Zr0.5O2 with 2n Al on cation sites, n Ge on cation sites and n anion vacancies, in a cell of 32 formula units, stress-free: the number n changes", "Fluorite oxides with 4 Al on cation sites, 2 Ge on cation sites and 2 anion vacancies, in a cell of 32 formula units, stress-free: the host changes", "Hf0.5Zr0.5O2 with 4 X on cation sites, 2 Ge on cation sites and 2 anion vacancies, in a cell of 32 formula units, stress-free: the element X changes"], "method": "Plane-wave PAW DFT in our DFT code, with static nuclei, in a neutral periodic cell of 32 formula units, Hf13Zr13Al4Ge2O62. Structures were searched with the learned potential PET-MAD, which also proposed the steps, and relaxed on r²SCAN+rVV10's forces at the k-point (¼, ¼, ¼). Values in r²SCAN, PBEsol and LDA are each relaxed again in that functional, on its own lattice, and HSE06's are single points on the r²SCAN+rVV10 structures. Energies, gaps and charges are taken on four k-points that include Γ, after a search for lower electronic states, which also tries spin in the main method, and in the others if the gap is narrow. A gap is between the last filled and the first empty level there, a defect's included. The smooth cutoff is centred at 570 eV, or 510 eV in HSE06. The cell's edges are free and its angles held, but for the monoclinic phase's own. The polar phase's long axis is a, its polar and spacer layers alternate along b, and its polar axis is c. Space groups are those of the pure oxides. Each phase was tested for a plateau by relaxing its atoms further, towards 0.001 eV/Å, and then its cell if they moved, and any fall of over 0.5 meV per formula unit was kept. The cations are in one fixed quasi-random arrangement. Coordinations are Hoppe's effective ones, with their weighted bond lengths. PET-MAD tried each compensating vacancy or guest anion on each site in turn, separately in each stress-free phase. With several such vacancies that reaches only a few of their arrangements, so a phase's lowest one may lie several to tens of meV per formula unit under the one that is given. The search for the tetragonal phase leans against forms in which Hf and Zr lose their eighth bond, and of two searches for a sevenfold phase, one that keeps it whole is preferred to one that half collapses. Two cells' levels are lined up by the mean electrostatic potential at their O atoms. There is no vibrational, surface or interface energy.", "known_errors": ["The checks against measurements give mean differences, for r²SCAN+rVV10 unless another method is named. Our marks were set beforehand. A value's is in brackets, and changes between compositions or stresses have to be within 50% of their size, with 80% going the right way.", "The polar phase's lattice constants, against measured ones of HfO2 with Ce, Y or Zr and of ZrO2: 0.6% off on 16 values (mark 1%). This met our marks.", "The HSE06 gap, against a film of Hf0.5Zr0.5O2: 6% too high on 1 value (mark 10%). This met our marks.", "The tetragonal phase's energy over the monoclinic's at 0 K, against the heats of that change in hot HfO2 and ZrO2: 28% too high on 2 values (mark 30%); the change is 98% off. This missed our marks.", "Whether the dopants with which one lab found a high remanent polarisation (Y, La, Sr, Ba, Nd, Sm and Er) favour polar over monoclinic HfO2, at 6.25%, more than those with a low one (Al, Ga, In, Mg, Co and Ni): 42 of 42 pairs go the right way. This met our marks. The order within either group wasn't tested.", "Which way HfO2's phases move with more Y, Sr, Ba, Mg or Ce, against experiment: 5 of 6 go the right way. This met our marks. The wrong one is Mg's.", "Other dopants weren't checked, nor the effects of vacancies or strain.", "VASP's r²SCAN+rVV10 differs by 6% on 23 energies (of 36 meV per formula unit on average).", "In undoped crystals, on 33 energies (of 47 meV per formula unit on average), the differences from the RPA are 6% for r²SCAN+rVV10, 33% for r²SCAN, 13% for PBEsol, 35% for LDA and 50% for HSE06.", "A doped cell's stress-free phases are searched twice, the second time harder. So a lower form may remain.", "Another quasi-random arrangement of the dopants changed 84 energies between phases by 24% on average, and 28 meV per formula unit at most."], "doubts": ["Some of these results are doubtful; see the notes after them."], "energy_over_the_polar_phase_meV_per_formula_unit": {"monoclinic (P2₁/c)": {"r²SCAN+rVV10": -63.5, "PBEsol": -76.1, "LDA": -70.6, "HSE06": -85.6, "methods_agree_on_the_sign": "yes among these, but the polar phase isn't kept in r²SCAN"}, "antipolar orthorhombic (Pbca)": {"r²SCAN+rVV10": 2.9, "PBEsol": -0.1, "LDA": -11.1, "HSE06": 17.9, "methods_agree_on_the_sign": "no among these, but the polar phase isn't kept in r²SCAN"}, "tetragonal (P4₂/nmc)": {"r²SCAN+rVV10": -85.1, "PBEsol": -78.6, "LDA": -92.0, "HSE06": -80.9, "methods_agree_on_the_sign": "yes among these, but the polar phase isn't kept in r²SCAN"}}, "lowest_of_these": {"r²SCAN+rVV10": "tetragonal", "PBEsol": "tetragonal", "LDA": "tetragonal", "HSE06": "monoclinic"}, "r²SCAN+rVV10_over_the_polar_phase_in_two_other_quasi_random_arrangements_searched_once_meV_per_formula_unit": [{"monoclinic": -64.2, "antipolar": 2.2, "tetragonal": -77.1}, {"monoclinic": -12.5, "antipolar": 48.3, "tetragonal": -39.4}], "changes": {"from": "Hf0.5Zr0.5O2, stress-free", "the monoclinic (P2₁/c) phase's energy over the polar phase's, in meV per formula unit": {"r²SCAN+rVV10": -24.6, "PBEsol": -19.7, "LDA": -26.4, "HSE06": -20.0, "methods_agree_on_the_sign": "yes among these, but the polar phase isn't kept in r²SCAN"}, "the antipolar orthorhombic (Pbca) phase's energy over the polar phase's, in meV per formula unit": {"r²SCAN+rVV10": 19.7, "PBEsol": 13.9, "LDA": 4.8, "HSE06": 28.4, "methods_agree_on_the_sign": "yes among these, but the polar phase isn't kept in r²SCAN"}, "the tetragonal (P4₂/nmc) phase's energy over the polar phase's, in meV per formula unit": {"r²SCAN+rVV10": -139.0, "PBEsol": -129.1, "LDA": -131.2, "HSE06": -135.1, "methods_agree_on_the_sign": "yes among these, but the polar phase isn't kept in r²SCAN"}, "the polar phase's gap, in eV": {"r²SCAN+rVV10": -0.44, "PBEsol": -0.52, "LDA": -0.53, "HSE06": -0.48, "methods_agree_on_the_sign": "yes among these, but the polar phase isn't kept in r²SCAN"}, "the polar phase's last filled and first empty levels, in eV": {"HSE06": [0.12, -0.35]}}, "phases": {"polar orthorhombic (Pca2₁)": {"search": "PET-MAD relaxed 395 starts, of which 54 kept this phase, and r²SCAN+rVV10 refined 8.", "r²SCAN+rVV10": {"a_b_c_A": [5.274, 4.965, 5.055], "volume_per_cation_site_A3": 33.09, "by_element": {"Al": {"coordination": 4.7, "bond_A": 1.861, "bader_charge_e": 2.59}, "Hf": {"coordination": 5.9, "bond_A": 2.089, "bader_charge_e": 2.71}, "Zr": {"coordination": 6.4, "bond_A": 2.131, "bader_charge_e": 2.69}, "Ge": {"coordination": 5.2, "bond_A": 1.893, "bader_charge_e": 2.52}, "O": {"coordination": 2.9, "bond_A": 2.052, "bader_charge_e": -1.38}}, "mean_anion_shifts_from_fluorite_A": {"tetragonal_along_a": 0.406, "polar_along_c": 0.174, "antipolar_along_c": 0.311}, "rms_shift_from_the_pure_phase_A": 0.32}, "PBEsol": {"a_b_c_A": [5.264, 4.965, 5.05]}, "LDA": {"a_b_c_A": [5.203, 4.929, 5.004]}, "gap_eV": {"r²SCAN+rVV10": 4.14, "PBEsol": 3.51, "LDA": 3.52, "HSE06": 5.24}, "lowest_sites_found": [{"what": "anion vacancy", "bonded_sites": ["Al", "Al", "Hf"], "nearest_dopant_A": 2.1, "nearest_vacancy_A": 2.5}, {"what": "anion vacancy", "bonded_sites": ["Al", "Al", "Hf", "Zr"], "nearest_dopant_A": 2.1, "nearest_vacancy_A": 2.5}]}, "monoclinic (P2₁/c)": {"search": "PET-MAD relaxed 171 starts, of which 167 kept this phase, and r²SCAN+rVV10 refined 14.", "r²SCAN+rVV10": {"a_b_c_A": [5.274, 5.079, 5.103], "angles_deg": [90.0, 90.0, 98.8], "volume_per_cation_site_A3": 33.78, "by_element": {"Al": {"coordination": 4.8, "bond_A": 1.876, "bader_charge_e": 2.59}, "Hf": {"coordination": 6.4, "bond_A": 2.111, "bader_charge_e": 2.72}, "Zr": {"coordination": 6.4, "bond_A": 2.124, "bader_charge_e": 2.68}, "Ge": {"coordination": 5.1, "bond_A": 1.872, "bader_charge_e": 2.51}, "O": {"coordination": 3.0, "bond_A": 2.057, "bader_charge_e": -1.38}}}, "r²SCAN": {"a_b_c_A": [5.295, 5.097, 5.113], "angles_deg": [90.0, 90.0, 98.9]}, "PBEsol": {"a_b_c_A": [5.264, 5.078, 5.11], "angles_deg": [90.0, 90.0, 99.1]}, "LDA": {"a_b_c_A": [5.21, 5.032, 5.075], "angles_deg": [90.0, 90.0, 99.1]}, "gap_eV": {"r²SCAN+rVV10": 3.93, "r²SCAN": 3.98, "PBEsol": 3.29, "LDA": 3.26, "HSE06": 5.04}, "last_filled_and_first_empty_levels'_shifts_from_the_polar_phase_eV": {"HSE06": [0.07, -0.13]}, "lowest_sites_found": [{"what": "anion vacancy", "bonded_sites": ["Al", "Ge", "Hf"], "nearest_dopant_A": 2.0, "nearest_vacancy_A": 2.8}, {"what": "anion vacancy", "bonded_sites": ["Al", "Ge", "Hf"], "nearest_dopant_A": 2.1, "nearest_vacancy_A": 2.8}]}, "antipolar orthorhombic (Pbca)": {"search": "PET-MAD relaxed 355 starts, of which 131 kept this phase, and r²SCAN+rVV10 refined 14.", "r²SCAN+rVV10": {"a_b_c_A": [5.152, 4.978, 5.034], "volume_per_cation_site_A3": 32.28, "by_element": {"Al": {"coordination": 5.2, "bond_A": 1.91, "bader_charge_e": 2.6}, "Hf": {"coordination": 6.5, "bond_A": 2.124, "bader_charge_e": 2.72}, "Zr": {"coordination": 6.5, "bond_A": 2.132, "bader_charge_e": 2.67}, "Ge": {"coordination": 5.4, "bond_A": 1.871, "bader_charge_e": 2.53}, "O": {"coordination": 3.1, "bond_A": 2.073, "bader_charge_e": -1.38}}}, "PBEsol": {"a_b_c_A": [5.149, 4.976, 5.03]}, "LDA": {"a_b_c_A": [5.102, 4.937, 4.989]}, "gap_eV": {"r²SCAN+rVV10": 3.97, "PBEsol": 3.51, "LDA": 3.5, "HSE06": 5.05}, "last_filled_and_first_empty_levels'_shifts_from_the_polar_phase_eV": {"HSE06": [-0.01, -0.2]}, "lowest_sites_found": [{"what": "anion vacancy", "bonded_sites": ["Al", "Zr", "Zr"], "nearest_dopant_A": 2.1, "nearest_vacancy_A": 5.7}, {"what": "anion vacancy", "bonded_sites": ["Hf", "Zr", "Zr"], "nearest_dopant_A": 3.5, "nearest_vacancy_A": 5.7}]}, "tetragonal (P4₂/nmc)": {"search": "PET-MAD relaxed 203 starts, of which 189 kept this phase, and r²SCAN+rVV10 refined 18.", "r²SCAN+rVV10": {"a_b_c_A": [5.179, 5.021, 5.018], "volume_per_cation_site_A3": 32.63, "by_element": {"Al": {"coordination": 4.7, "bond_A": 1.847, "bader_charge_e": 2.59}, "Hf": {"coordination": 6.6, "bond_A": 2.131, "bader_charge_e": 2.73}, "Zr": {"coordination": 6.4, "bond_A": 2.137, "bader_charge_e": 2.69}, "Ge": {"coordination": 4.2, "bond_A": 1.806, "bader_charge_e": 2.51}, "O": {"coordination": 2.9, "bond_A": 2.051, "bader_charge_e": -1.38}}, "rms_shift_from_the_pure_phase_A": 0.38, "share_of_Hf_and_Zr_with_eight_bonds_of_those_that_vacancies_allow": 0.56}, "r²SCAN": {"a_b_c_A": [5.201, 5.033, 5.03]}, "PBEsol": {"a_b_c_A": [5.169, 5.02, 5.016]}, "LDA": {"a_b_c_A": [5.114, 4.981, 4.977]}, "gap_eV": {"r²SCAN+rVV10": 4.37, "r²SCAN": 4.4, "PBEsol": 3.89, "LDA": 3.87, "HSE06": 5.52}, "last_filled_and_first_empty_levels'_shifts_from_the_polar_phase_eV": {"HSE06": [-0.04, 0.23]}, "lowest_sites_found": [{"what": "anion vacancy", "bonded_sites": ["Al", "Al", "Hf", "Zr"], "nearest_dopant_A": 2.0, "nearest_vacancy_A": 6.3}, {"what": "anion vacancy", "bonded_sites": ["Al", "Hf", "Hf", "Zr"], "nearest_dopant_A": 2.0, "nearest_vacancy_A": 6.3}]}, "non-polar orthorhombic (Pbcn)": {"search": "PET-MAD relaxed 395 starts, of which 94 kept this phase, and r²SCAN+rVV10 refined 9.", "not_found": "In r²SCAN+rVV10 it relaxed to a structure nearer to the tetragonal phase. It ended 0.40 Å rms from the pure tetragonal phase, with 3 atoms over 0.7 Å from its sites, and 15% of the way to the polar phase. That end lies at -38.8 meV per formula unit from the polar phase."}}, "r²SCAN+rVV10_structure_of_the_polar_phase": {"cell_A": [[10.547, 0.0, 0.0], [0.0, 9.93, 0.0], [0.0, 0.0, 10.111]], "fractional_positions": {"Al": "0.0352 0.9913 0.0070; 0.4984 0.4816 0.5522; 0.4693 0.7692 0.7679; 0.7515 0.5118 0.2004", "Hf": "0.0231 0.9983 0.4898; 0.9840 0.2242 0.7479; 0.0032 0.4839 0.5081; 0.9816 0.7413 0.2423; 0.2675 0.2368 0.5052; 0.2722 0.7376 0.5053; 0.4707 0.2394 0.7678; 0.5273 0.5306 0.9718; 0.4720 0.7423 0.2382; 0.7190 0.9961 0.7522; 0.7706 0.2462 0.9889; 0.7747 0.2167 0.4935; 0.7768 0.7500 0.9863", "Zr": "0.9864 0.2334 0.2299; 0.0219 0.5042 0.9913; 0.9853 0.7463 0.7433; 0.2382 0.0103 0.2524; 0.2337 0.0061 0.7666; 0.2755 0.2801 0.0401; 0.2351 0.5116 0.7378; 0.2680 0.7354 0.9927; 0.5079 0.0196 0.0163; 0.5131 0.0042 0.5015; 0.7390 0.0057 0.2339; 0.7342 0.5100 0.7304; 0.7592 0.7426 0.4934", "Ge": "0.2086 0.5056 0.2706; 0.4968 0.2879 0.2751", "O": "0.1539 0.1356 0.1180; 0.1159 0.1424 0.3715; 0.1388 0.1388 0.6230; 0.0813 0.1080 0.8694; 0.0982 0.3921 0.1630; 0.1820 0.4022 0.4272; 0.0699 0.3978 0.6742; 0.1905 0.4093 0.9168; 0.1529 0.6321 0.1293; 0.0731 0.6029 0.3584; 0.1295 0.6393 0.6122; 0.1164 0.6436 0.8692; 0.0718 0.9044 0.1708; 0.1793 0.8907 0.4121; 0.0754 0.9031 0.6635; 0.1794 0.9019 0.9339; 0.4203 0.1606 0.1585; 0.3611 0.0948 0.3954; 0.3869 0.0981 0.6441; 0.3454 0.1255 0.9037; 0.3320 0.3822 0.2087; 0.4499 0.3495 0.4411; 0.3179 0.3392 0.6750; 0.4370 0.3576 0.9369; 0.4071 0.6236 0.0958; 0.3249 0.6250 0.3376; 0.3759 0.5873 0.5998; 0.3725 0.6213 0.8506; 0.3352 0.8618 0.1593; 0.4410 0.8247 0.4239; 0.3212 0.8320 0.6801; 0.4282 0.8621 0.9144; 0.6599 0.1344 0.1081; 0.6159 0.1702 0.3620; 0.6367 0.1317 0.6178; 0.5969 0.1366 0.8730; 0.5934 0.4160 0.2072; 0.5644 0.3993 0.6916; 0.6891 0.4175 0.9175; 0.6512 0.6363 0.1081; 0.6349 0.5900 0.5507; 0.6097 0.6585 0.8323; 0.5706 0.9052 0.1794; 0.6810 0.9156 0.4196; 0.5652 0.8824 0.6670; 0.6755 0.9091 0.9298; 0.9079 0.1043 0.0937; 0.8731 0.0959 0.3568; 0.8887 0.0980 0.6050; 0.8328 0.1312 0.8404; 0.8356 0.3560 0.1556; 0.9131 0.3408 0.4037; 0.8212 0.3488 0.6431; 0.9400 0.3428 0.9114; 0.8973 0.6076 0.1113; 0.7976 0.6135 0.3405; 0.8828 0.6103 0.6081; 0.8654 0.6093 0.8606; 0.8224 0.8416 0.1643; 0.9307 0.8307 0.4214; 0.8153 0.8377 0.6759; 0.9363 0.8575 0.9215"}}, "notes_on_the_results": {"doubts": ["The cell that is listed as the polar phase is strongly distorted, and lies 25% of the way to the monoclinic phase. The other energies count from it.", "In r²SCAN, the polar phase relaxed to a structure nearer to the Pbcn phase. It ended 0.37 Å rms from the pure Pbcn phase, with 5 atoms over 0.7 Å from its sites, and 50% of the way to the polar phase.", "In r²SCAN, the antipolar phase distorted past our own limits for counting it as that phase. It ended 0.36 Å rms from the pure antipolar phase, with 6 atoms over 0.7 Å from its sites, and 19% of the way to another variant of it.", "The cell that is listed as tetragonal is so only on average. It has distorted with the cell's own period, and only 56% of the Hf and Zr that could have eight bonds keep them. An undistorted tetragonal phase would lie higher."]}, "run_times": ["one phase's search with PET-MAD, and its r²SCAN+rVV10 relaxations in our DFT code, 20 runs (94 atoms): 482 to 7,168 s each on 8 vCPUs (AMD EPYC, Intel Xeon).", "tighter r²SCAN+rVV10 relaxations of the phases in our DFT code, 12 runs (94 atoms): 55 to 166 s each on 8 vCPUs (AMD EPYC, Intel Xeon).", "r²SCAN+rVV10 single points in our DFT code, with a search for lower electronic states and Bader charges (94 atoms): 1,141 s on 8 vCPUs (AMD EPYC).", "the phases, bands and saddle relaxed again in r²SCAN, in our DFT code, with steps from PET-MAD (94 atoms): 383 s on 8 vCPUs (Intel Xeon).", "tighter r²SCAN relaxations of the phases in our DFT code (94 atoms): 146 s on 8 vCPUs (AMD EPYC).", "r²SCAN single points in our DFT code, with a search for lower electronic states (94 atoms): 290 s on 8 vCPUs (Intel Xeon).", "the phases, bands and saddle relaxed again in PBEsol, in our DFT code, with steps from PET-MAD (94 atoms): 1,972 s on 8 vCPUs (AMD EPYC).", "tighter PBEsol relaxations of the phases in our DFT code (94 atoms): 298 s on 8 vCPUs (Intel Xeon).", "PBEsol single points in our DFT code, with a search for lower electronic states (94 atoms): 148 s on 8 vCPUs (AMD EPYC).", "the phases, bands and saddle relaxed again in LDA, in our DFT code, with steps from PET-MAD (94 atoms): 2,568 s on 8 vCPUs (Intel Xeon).", "tighter LDA relaxations of the phases in our DFT code (94 atoms): 156 s on 8 vCPUs (AMD EPYC).", "LDA single points in our DFT code, with a search for lower electronic states (94 atoms): 96 s on 8 vCPUs (AMD EPYC 9755).", "HSE06 single points in our DFT code, with a search for lower electronic states, 2 runs (94 atoms): 56 to 62 s each on one H100.", "r²SCAN+rVV10 single points in our DFT code, with a search for lower electronic states, 3 runs (94 atoms): 181 to 289 s each on 8 vCPUs (AMD EPYC, Intel Xeon)."]}